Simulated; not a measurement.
{"formula": "CsAgCaBr4", "space_group": "P2_1/m", "property": "spin–orbit splittings at the band edges", "method": {"name": "r²SCAN with spin–orbit coupling", "program": "dft", "known_error": "In our tests on 11 semiconductors with no atom heavier than tellurium, r²SCAN's split-off energies were typically 5% under the measured ones (in Carrier and Wei, arXiv:cond-mat/0403409), while its gaps are usually too narrow, and its spin splittings have had only one test against measurement (Sakano et al., arXiv:1205.3005)."}, "notes": ["The bands, and so the gap, were made self-consistent with spin–orbit coupling, with no atom moved.", "The crystal has an inversion, which with time reversal keeps every level twofold, so no band's spins are split.", "Coordinates of k are in the reciprocal axes of the conventional cell.", "The remaining notes are on the crystal's structure and ground state.", "r²SCAN+rVV10 puts Cu's and Ag's filled d levels too high, so such a compound's gap is typically 1 to 2 eV too narrow, and can close."], "structure": {"cell": {"a": 7.032, "b": 7.395, "c": 9.031, "beta": 96.28}, "sites": [["Cs", "2e", 0.2069, 0.25, 0.0465], ["Ag", "2e", 0.3568, 0.25, 0.6692], ["Ca", "2e", 0.8226, 0.25, 0.5511], ["Br", "2e", 0.4494, 0.25, 0.3963], ["Br", "2e", 0.6752, 0.25, 0.8534], ["Br", "4f", 0.089, 0.51, 0.7002]], "relaxed_in": "r²SCAN+rVV10", "starting_structure": "a calculated one from the Alexandria database"}, "values": {"r²SCAN_gap_without_the_coupling_eV": 3.7, "r²SCAN_gap_with_the_coupling_eV": 3.68, "valence_top_at": "zone-boundary point k = (0.5, 0, −0.5)", "conduction_bottom_at": "Γ", "valence_spin_splitting_meV": 0, "valence_spin_splitting_coefficient_α_eV_Å": 0, "conduction_spin_splitting_meV": 0, "conduction_spin_splitting_coefficient_α_eV_Å": 0}, "ground_state": {"method": "r²SCAN+rVV10", "program": "dft", "energy_above_hull_meV_per_atom": 60, "magnetic_order": "none"}, "notes_on_the_results": {"notes": ["Without the coupling, neither edge is a threefold level that lies clear of the other bands, so no split-off energy is given."]}, "run_times": {"this_property": ["r²SCAN single point (14 atoms, 24 k-points): 12 s on 4 vCPUs (Intel Xeon).", "r²SCAN single point (14 atoms, 90 k-points): 8 s on 16 vCPUs (Intel Xeon).", "r²SCAN single point with band energies (14 atoms, 24 k-points, bands at 74 k-points): 13 s on 16 vCPUs (Intel Xeon).", "r²SCAN single point with band energies (14 atoms, 24 k-points, bands at 20 k-points): 10 s on 4 vCPUs (AMD EPYC).", "r²SCAN+SOC single point with band energies (14 atoms, 24 k-points, with a search for the band edges over many further k-points): 17 s on 16 vCPUs (Intel Xeon).", "Together these used 12 vCPU-minutes."]}}